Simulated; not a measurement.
{"formula": "Hf2SnC", "space_group": "P6_3/mmc", "property": "the elastic constants, and the bulk, shear and Young's moduli", "method": {"name": "small strains, starting from the crystal as relaxed in vdW-DF3-opt2", "program": "VASP 6.6.1", "run_in": "vdW-DF3-opt2", "as_run": ["VASP strained the relaxed crystal, in vdW-DF3-opt2."], "in_general": "The cell is strained slightly along each independent direction, its atoms are relaxed, and the elastic constants are read from the stresses, in the ground state's own method and magnetic order. The moduli are Hill's means for a dense polycrystal at 0 K. They say how a perfect crystal gives at first, and nothing of when it yields or breaks. Our DFT code, VASP or ABINIT gives the forces and stresses, and our own scripts fit the constants to them. Outside our DFT code they also relax the atoms, and they correct VASP's stress for its cutoff."}, "notes": ["VASP strained the relaxed crystal, in vdW-DF3-opt2."], "values": {"bulk_modulus_in_GPa": 147, "shear_modulus_in_GPa": 90, "Young's_modulus_in_GPa": 225}, "structure": {"cell": {"a": 3.328, "c": 14.348}, "sites": [["Hf", "4f", "1/3", "2/3", 0.5852], ["Sn", "2c", "1/3", "2/3", 0.25], ["C", "2a", 0, 0, 0]], "relaxed_in": "vdW-DF3-opt2", "starting_structure": "a calculated one from the Materials Project"}, "notes_on_the_results": {"notes": ["Elastic constants in GPa (atoms relaxed under strains of about 2%, x along a and y in the plane of a and b): C₁₁ = 252, C₁₂ = 69.3, C₁₃ = 106, C₃₃ = 258, C₄₄ = 102.", "A polycrystal, by Hill's mean: bulk modulus 147 GPa, shear modulus 90.2 GPa, Young's modulus 225 GPa, Poisson's ratio 0.25."]}, "run_times": {"this_calculation": ["The learned potential PET-OMat, finite-difference Hessian to precondition DFT's relaxation, 4 runs (8 atoms): 10 to 11 s each on 4 vCPUs (AMD EPYC), summing to 43 s.", "VASP, vdW-DF3-opt2 relaxation in a fixed cell for the elastic constants, 4 runs (8 atoms, 2,000 k-points): from 6.0 min (2 steps) to 34 min (3 steps) on 16 vCPUs, summing to 74 min.", "Together these used 20 vCPU-hours."]}}